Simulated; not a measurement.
{"formula": "Ga2SbAs", "space_group": "P-4m2", "property": "point defect", "of": {"defect": "Sb on Ga's site"}, "method": {"name": "DD-RSH-CAM supercell at one k-point, with the atoms held where r²SCAN+rVV10 left them after a search in PBEsol, and corrected for its size", "program": "Our DFT code for the hybrid's energies, with VASP 6.6.1 for the search and the defect's orbitals, our DFT code for the band gap and the permittivities, and pydefect 0.10.1 for the correction", "known_error": "This sort of defect wasn't checked systematically, but donors' levels deeper than 0.1 eV were 0.4 eV from measured ones on average, and anion vacancies' 0.2 eV. Those checks against measurement, and any on this hybrid's levels in the notes, took its energies from VASP, and weren't repeated with our DFT code's, which are used here."}, "notes": ["Only the nearest neighbours are listed, so longer bonds may be left out.", "The remaining notes are on the crystal's structure and ground state.", "The ground state's two gaps alone don't show whether spin–orbit coupling has inverted the bands.", "With spin–orbit coupling a gap in r²SCAN+rVV10 is usually too narrow, unless the bands are inverted, so it needn't be nearer the real one than the gap without."], "caution": "Some of these results are doubtful; see the notes after them.", "values": {"host_band_gap_eV": 0.69, "stable_charges": [2, 1, 0], "further_charges_may_be_stable": true, "transition_levels": [{"charges": "+2/+1", "above_valence_band_eV": 0.29, "below_conduction_band_eV": 0.4}, {"charges": "+1/0", "above_valence_band_eV": 0.48, "below_conduction_band_eV": 0.21}]}, "structure": {"cell": {"a": 4.157, "c": 5.88}, "sites": [["Ga", "2g", 0, 0.5, 0.2672], ["Sb", "1a", 0, 0, 0], ["As", "1c", 0.5, 0.5, 0.5]], "relaxed_in": "r²SCAN+rVV10", "starting_structure": "an ordered model of a disordered alloy, made by putting other elements into a structure from the Materials Project or the Crystallography Open Database and relaxing it with the learned potential PET-OMat"}, "ground_state": {"method": "r²SCAN+rVV10", "program": "our DFT code", "energy_above_hull_meV_per_atom": 35, "magnetic_order": "none"}, "notes_on_the_results": {"notes": ["Charges from +2 to 0 were calculated, in a supercell of 48 atoms whose images lie 11.0 Å apart. There, at one mean-value k-point, away from Γ, VASP relaxed nine defect structures with PBEsol, and then, with r²SCAN+rVV10, the best at each charge that the defect held. A relaxation stops, often at its first step in the second functional, once it is predicted to gain under 4 meV more in the first or 8 meV in the second, and that gain is counted. One that runs out of steps may have up to 50 meV left. The size correction (after Kumagai and Oba) uses a static permittivity of 15.9. Across a direct gap of only 0.32 eV that permittivity may be too large, and so the correction too small.", "VASP then ran DD-RSH-CAM on three of the defect's structures and on the perfect cell, with the atoms held. Those are the states that were stable in r²SCAN or might become so, and the hybrid hasn't tested any other charge. The valence-band top is the perfect cell's highest level, moved by r²SCAN's step from its k-point to the true top, and the gap of 0.7 eV is DD-RSH-CAM's by our DFT code. These values leave out spin–orbit coupling, which narrows the ground state's gap by 0.18 eV. DD-RSH-CAM's share of exact exchange falls from 100% at short range to 7% at long range, which is the inverse of the crystal's electronic permittivity, and is half way between at 0.4 Å. Our DFT code then ran each of VASP's DD-RSH-CAM supercells again, with its own PAW files, starting from VASP's spins, and sought no other spin. The hybrid's energies and forces, the potentials for its size corrections and the perfect cell's levels are all our DFT code's. VASP's runs give only the shapes and heights of the defect's orbitals, which decide whether a state counts, and the atoms' shares of the spin.", "As the Fermi level rises through the gap, the defect's charge goes from +2 to +1, then 0. (+2/+1) lies 0.29 eV above the valence-band top and 0.40 eV below the conduction-band bottom. (+1/0) lies 0.48 eV above the valence-band top and 0.21 eV below the conduction-band bottom. No negative state was found to be stable in the gap.", "Counting from the valence-band top, the study from r²SCAN+rVV10's energies, in HSE06's gap of 0.7 eV, has (+2/+1) at 0.16 eV; (+1/0) at 0.44 eV. That puts (+2/+1) 0.50 eV and (+1/0) 0.22 eV below HSE06's conduction-band bottom.", "At a charge of +2, it has 2 As at 2.66 Å and 2 Sb at 2.78 Å, where Ga had 2 As at 2.49 Å and 2 Sb at 2.61 Å. At a charge of +1, with one unpaired electron and 65% of the atoms' spin on two As and one Sb, it has 2 As at 2.74 Å and 2 Sb at 2.81 Å, where Ga had 2 As at 2.49 Å and 2 Sb at 2.61 Å. At a charge of 0, it has 2 As at 2.75 to 2.79 Å and 2 Sb at 2.83 Å, where Ga had 2 As at 2.49 Å and 2 Sb at 2.61 Å, and lies 0.3 Å off the site.", "No run was made at a negative charge, since the search stops where PBEsol shows no level of the defect's own for more electrons, so such a state isn't ruled out. That near the valence-band top, and at so high a charge, (+2/+1) may not lie in the gap at all, given the error of the correction for the cell's size.", "The charge +1 is stable by only 0.10 eV, which is within this method's error, so it may not be stable at all.", "The remaining notes are on the crystal's structure and ground state.", "In r²SCAN+rVV10, a gap as narrow as this crystal's is often half the real one, or less."]}, "run_times": {"this_property": ["Our DFT code, r²SCAN DFPT permittivity and Born charges with their ground state (4 atoms, 392 k-points, 4,400-point k-mesh for the density and further k-points of its own for the field's response): 1.7 min on 4 vCPUs (AMD EPYC).", "Our DFT code, RPA@r²SCAN dielectric matrix at one q-point with its ground state (4 atoms, 4 k-points, 912 empty bands, 150 eV screening cutoff): 7 s on 16 vCPUs (AMD EPYC).", "Our DFT code, DD-RSH-CAM single point (4 atoms, 245 k-points): 32 s on 16 vCPUs (AMD EPYC).", "Our DFT code, DD-RSH-CAM's screened stand-in single point with band energies (4 atoms, 245 k-points, bands at 3 k-points): 53 s on 16 vCPUs (AMD EPYC).", "Our DFT code, r²SCAN single point, 2 runs (4 atoms): 5 s (96 k-points) and 7 s (392 k-points) on 4 vCPUs (AMD EPYC).", "Our DFT code, r²SCAN single point with band energies, 4 runs (4 atoms): from 7 s (216 k-points, bands at 13 k-points) to 9 s (216 k-points, bands at 138 k-points) on 4 vCPUs (AMD EPYC), summing to 30 s.", "Our DFT code, HSE06 single point with band energies (4 atoms, 245 k-points, bands at 3 k-points): 44 s on 16 vCPUs (AMD EPYC).", "Our DFT code, r²SCAN DFPT Γ-point phonons, permittivity and Born charges with their ground state (4 atoms, 392 k-points, 4,400-point k-mesh for the density and further k-points of its own for the field's response): 47 s on 16 vCPUs (AMD EPYC).", "pydefect, finite-size charge corrections, 11 runs: 2 to 3 s each on 4 vCPUs (AMD EPYC), summing to 26 s.", "Our DFT code, DD-RSH-CAM single point of a supercell, 4 runs (48 atoms, 1 k-point): from 85 s to 2.8 min on 4 vCPUs (Intel Xeon), summing to 8.8 min.", "Its runs, timed or not, include those on the perfect crystal, and the semilocal search for the defect's structures."]}}